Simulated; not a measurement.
{"formula": "Ti6RhIr", "space_group": "Cmmm", "property": "magnetic ground state among collinear orders", "method": {"name": "r²SCAN", "program": "dft", "known_error": "On metals with no moment on V to Ni or in an f shell in our tests, it told rightly whether a magnet has a net moment or is an antiferromagnet in 4 of 7, gave moments to 7 of 18 that have no magnetic order, and made weak magnets' moments several times too large. Its competing phases and elements may have used any of our builds. Put on one zero, their energies agreed within 0.13 meV per atom in nine of ten, but about one magnetic run in fifty ended in another state."}, "notes": ["The moments are spins alone, and a site's is that within a sphere whose radius is about 0.4 of its atom's shortest bond.", "A label such as Ti3 counts that element's sites, in the structure's order.", "The values with spin–orbit coupling rest on a further run, with no atom moved and the spins started along c. All the others leave it out.", "r²SCAN can give a metal moments that are too large, or that the real one lacks, and can choose the wrong order."], "caution": "Some of these results are doubtful; see the notes after them.", "structure": {"cell": {"a": 6.234, "b": 9.043, "c": 4.448}, "sites": [["Ti", "4e", 0.25, 0.25, 0], ["Ti", "4h", 0.2504, 0, 0.5], ["Ti", "4j", 0, 0.2514, 0.5], ["Rh", "2a", 0, 0, 0], ["Ir", "2b", 0.5, 0, 0]], "relaxed_in": "r²SCAN", "starting_structure": "a calculated one from the Alexandria database"}, "values": {"magnetic_order": "antiferromagnetic", "kind_of_order_is_decided_in_this_method": true, "net_moment_μB_per_formula_unit": 0.0, "site_moments_μB": {"Ti3": [1.15, -1.15]}, "with_spin_orbit": {"sizes_of_spin_moments_μB": {"Ti": {"from": 0.0, "to": 1.14}}}, "without_it_on_the_same_k_points": {"sizes_of_spin_moments_μB": {"Ti": {"from": 0.0, "to": 1.14}}}, "list_of_orders": [{"order": "the ground state's order (spins opposed in all of the Ti3–Ti3 pairs at 3.17 Å, all at 4.42 Å, none at 4.44 Å and all at 4.47 Å)", "energy_meV_per_magnetic_atom": -27}, {"order": "spins opposed in all of the Ti3–Ti3 pairs at 3.17 Å, none at 4.42 Å, all at 4.44 Å and none at 4.47 Å", "energy_meV_per_magnetic_atom": -23}, {"order": "parallel spins (0.4 to 0.9 μB on Ti)", "energy_meV_per_magnetic_atom": 0}]}, "ground_state": {"method": "r²SCAN", "program": "dft", "energy_above_hull_meV_per_atom": 49}, "notes_on_the_results": {"notes": ["By their coarse meshes of k-points, the list's energies can be several meV off.", "Spins are opposed in all of the Ti3–Ti3 pairs at 3.12 Å and in none at 4.45 Å. The spins form alternating (110) layers, 2.6 Å apart.", "No state is clearly lower than this one, of those found from 28 collinear starts. The list's distances and energies, per magnetic atom, are from rougher runs with fewer k-points, on the structure relaxed from parallel spins. With the two compared states relaxed and with the full k-points, this state lies 43 meV per magnetic atom below parallel spins. The list leaves out further states, from +23 up. The atoms that count as magnetic here are 1/3 of the Ti."]}}